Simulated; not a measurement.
{"material": "Cr(110) on VN(110) (rock salt structure)", "family": "metal films on conducting carbides and nitrides", "design": {"metal": "Cr(110)", "substrate": "VN(110)"}, "interface": "Cr(110) on VN(110) (rock salt structure)", "metal_structure": "bcc", "model": "A clean film on a clean face, at 0 K. It is strained to a common cell with at least six of its atoms to a layer, and never to a smaller one or a multiple of that, even where the two lattices match, so it usually meets the face at many different sites. The work of adhesion is the work to part them, or twice the metal's surface energy if that is less. The contact angle follows from it by the Young–Dupré equation.", "method": "r²SCAN+rVV10 with PAW at 450 eV, in our DFT code. The learned potential PET-MAD searched for the face's reconstruction and the film's placing, and DFT relaxed the lowest that it found, with the ceramic's lower half held and the film's outer layers rigid. There is no dipole correction. Each material's crystal and surface energy, and an insulator's band edges, were calculated once beforehand, and aren't among this design's timed runs.", "check_against_measurements": {"summary": "The work of adhesion was compared with published wetting, mostly read at second hand (Samsonov 1980, Xiao 1996, Nicholas 1998, Frage 2002, and others). Nearly all is of liquid drops, whose works were divided by 0.78, the median ratio of the liquids' measured tensions to the calculated surface energies. Only six pairs on these crystals were scored, too few for a verdict. Changes between Ag, Cu, Co and Ni on TiN were 0.89 J/m² off, against 1.68 for predicting none. The one change of substrate was 2.7 J/m² off, against a single doubtful angle for Co on ZrN, so the least change is supported only for a change of metal. On TiN and TiC, Ag, Cu, Co and Sn came out 0.5 to 1.2 J/m² too high. Pairs that reacted in the laboratory or were disputed were left out, though some are allowed here, such as Co on TiC. The angle was not scored, and the height is unchecked. Those six are all on the rock salt structure. Two that were found later, Cu on Mo₂C and Ag on Ti₂SnC, were missed by 0.1 and 0.2 J/m². The second was calculated to wet fully, so its value is just twice silver's surface energy. The other structures are unchecked, as are films of Sb, Bi and compounds.", "properties": {"work of adhesion": {"bar": "missed, with an error in a change of 1.30 J/m² where at most 0.45 was allowed, on 4 independent changes where 8 were needed", "least_change_taken_as_resolved": "1.5 J/m²"}}}, "warnings": ["This method makes chromium far too magnetic, with 2.4 to 2.8 μB inside test films and a lattice constant of 2.945 Å in our DFT code, and 2.7 μB and 2.950 Å for the crystal in VASP, against a measured 0.62 μB and 2.884 Å (as quoted by Harris-Lee et al. 2021, arXiv:2103.02532). Held nonmagnetic, in cells of other strains, its surface energy was a quarter higher, and its work to part about 0.1 J/m² higher on three oxides and 1.0 higher on one nitride. So its values needn't be real chromium's.", "The pair was screened for reactions by a potential with no spin, which can miss this metal's."], "caution": "Some of these results are doubtful; see the notes after them.", "work_of_adhesion_J_per_m2": 4.19, "work_to_part_J_per_m2": 4.19, "work_to_part_before_sides_relax_J_per_m2": 4.59, "work_to_part_by_PET_MAD_J_per_m2": 4.44, "given_back_as_sides_relax_J_per_m2": {"film": 0.06, "ceramic": 0.34}, "contact_angle_degrees": 70, "metal_surface_energy_J_per_m2": 3.13, "ceramic_surface_energy_mean_of_both_faces_J_per_m2": 2.5, "first_layer_above_highest_ceramic_atom_angstrom": 1.79, "first_layer_to_nearest_ceramic_atom": {"Cr–V": {"least_angstrom": 2.53, "mean_angstrom": 2.63, "film_atoms": 6, "film_atoms_near_the_least": 6, "near_means_within_angstrom": 0.35}, "Cr–N": {"least_angstrom": 1.96, "mean_angstrom": 2.32, "film_atoms": 6, "film_atoms_near_the_least": 3, "near_means_within_angstrom": 0.35}}, "in_the_top_angstrom_of_a_cell_of_the_bare_face": "1 N and 1 V", "area_angstrom2": 35.5, "film_principal_strains": [-0.0173, -0.0174], "angle_as_laid_between_film_shortest_in_plane_bond_and_face_shortest_repeat_degrees": 15.8, "k_mesh": [5, 4, 1], "structure_relaxed_by_PET_MAD": {"cell_angstrom": [[2.894, 4.093, 0.0], [-5.788, 4.093, 0.0], [0.0, 0.0, 26.217]], "elements": ["V", "V", "V", "N", "N", "N", "V", "V", "V", "N", "N", "N", "V", "V", "V", "N", "N", "N", "V", "V", "V", "N", "N", "N", "V", "V", "V", "N", "N", "N", "V", "V", "V", "N", "N", "N", "Cr", "Cr", "Cr", "Cr", "Cr", "Cr", "Cr", "Cr", "Cr", "Cr", "Cr", "Cr", "Cr", "Cr", "Cr", "Cr", "Cr", "Cr", "Cr", "Cr", "Cr", "Cr", "Cr", "Cr"], "positions_angstrom": [[-1.443, 6.14, 5.753], [-4.337, 6.14, 5.753], [-1.443, 2.047, 5.753], [-1.442, 4.094, 5.5], [-4.336, 4.094, 5.5], [1.452, 4.094, 5.5], [-2.886, 4.089, 6.801], [-5.78, 4.089, 6.801], [0.008, 4.089, 6.801], [-2.891, 6.136, 6.971], [0.003, 2.043, 6.971], [0.003, 6.136, 6.971], [-1.447, 6.139, 8.432], [1.447, 2.046, 8.432], [-1.447, 2.046, 8.432], [-1.447, 4.093, 8.432], [-4.341, 4.093, 8.432], [1.447, 4.093, 8.432], [-2.881, 4.244, 9.817], [-0.036, 0.194, 9.807], [0.002, 4.316, 9.775], [-2.908, 6.255, 9.899], [0.019, 2.178, 9.901], [-2.891, 2.166, 9.912], [-1.617, 6.234, 11.448], [1.447, 2.138, 11.505], [-1.283, 2.137, 11.449], [-1.435, 4.2, 11.28], [-4.359, 4.189, 11.277], [1.448, 4.202, 11.282], [-2.904, 4.095, 12.612], [2.891, 4.23, 12.645], [0.007, 4.366, 12.614], [-2.946, 6.217, 12.956], [0.052, 2.222, 12.953], [-0.001, 6.272, 12.7], [-2.03, 11.651, 14.669], [-5.789, 10.368, 14.634], [-0.873, 9.081, 14.67], [-2.382, 6.974, 14.691], [-3.415, 9.665, 14.693], [-4.345, 12.408, 14.867], [-2.9, 8.32, 16.632], [-3.883, 11.037, 16.676], [-4.811, 13.789, 16.673], [-1.453, 10.366, 16.649], [-5.293, 8.988, 16.679], [-6.295, 11.744, 16.679], [-1.937, 11.728, 18.634], [-5.796, 10.363, 18.634], [-0.972, 8.999, 18.634], [-2.419, 6.953, 18.634], [-3.384, 9.681, 18.634], [-4.348, 12.41, 18.634], [-2.902, 8.317, 20.717], [-3.866, 11.045, 20.717], [-4.831, 13.774, 20.717], [-1.454, 10.363, 20.717], [-5.313, 8.999, 20.717], [-6.278, 11.728, 20.717]]}, "structure_relaxed_by_DFT": {"cell_angstrom": [[2.894, 4.093, 0.0], [-5.788, 4.093, 0.0], [0.0, 0.0, 26.217]], "elements": ["V", "V", "V", "N", "N", "N", "V", "V", "V", "N", "N", "N", "V", "V", "V", "N", "N", "N", "V", "V", "V", "N", "N", "N", "V", "V", "V", "N", "N", "N", "V", "V", "V", "N", "N", "N", "Cr", "Cr", "Cr", "Cr", "Cr", "Cr", "Cr", "Cr", "Cr", "Cr", "Cr", "Cr", "Cr", "Cr", "Cr", "Cr", "Cr", "Cr", "Cr", "Cr", "Cr", "Cr", "Cr", "Cr"], "positions_angstrom": [[-1.443, 6.14, 5.753], [-4.337, 6.14, 5.753], [-1.443, 2.047, 5.753], [-1.442, 4.094, 5.5], [-4.336, 4.094, 5.5], [1.452, 4.094, 5.5], [-2.886, 4.089, 6.801], [-5.78, 4.089, 6.801], [0.008, 4.089, 6.801], [-2.891, 6.136, 6.971], [0.003, 2.043, 6.971], [0.003, 6.136, 6.971], [-1.447, 6.139, 8.432], [1.447, 2.046, 8.432], [-1.447, 2.046, 8.432], [-1.447, 4.093, 8.432], [-4.341, 4.093, 8.432], [1.447, 4.093, 8.432], [-2.912, 4.074, 9.837], [-0.014, 0.021, 9.866], [-0.018, 4.162, 9.855], [-2.894, 6.147, 9.903], [0.032, 2.082, 9.88], [-2.886, 2.041, 9.91], [-1.554, 6.141, 11.477], [1.486, 2.035, 11.552], [-1.289, 2.026, 11.446], [-1.446, 4.086, 11.332], [-4.333, 4.096, 11.347], [1.454, 4.069, 11.346], [-2.876, 3.972, 12.63], [2.914, 4.101, 12.68], [0.019, 4.207, 12.621], [-2.934, 6.095, 13.03], [0.093, 2.072, 13.006], [0.03, 6.133, 12.762], [-1.919, 11.58, 14.836], [-5.754, 10.254, 14.719], [-0.901, 8.94, 14.814], [-2.309, 6.853, 14.797], [-3.409, 9.567, 14.792], [-4.306, 12.301, 14.968], [-2.855, 8.207, 16.897], [-3.836, 10.923, 16.933], [-4.776, 13.676, 16.933], [-1.41, 10.252, 16.912], [-5.256, 8.882, 16.926], [-6.248, 11.625, 16.925], [-1.894, 11.617, 19.017], [-5.752, 10.253, 19.017], [-0.929, 8.888, 19.017], [-2.376, 6.842, 19.017], [-3.341, 9.57, 19.017], [-4.306, 12.299, 19.017], [-2.858, 8.206, 21.099], [-3.823, 10.935, 21.099], [-4.788, 13.663, 21.099], [-1.412, 10.253, 21.1], [-5.27, 8.888, 21.1], [-6.235, 11.617, 21.1]]}, "notes_on_the_results": {"warnings": ["Some of the ceramic's atoms have moments in the joined cell, so its bare slab was relaxed with spin too, from those moments. That lowered it by 0.41 J/m², with moments that ended at up to 1.12 μB. The work to part allows for this, though only roughly, since the two cells' moments needn't be arranged alike. The ceramic's surface energy doesn't."]}, "run_times": ["search of a film's placings with PET-MAD (60 atoms): 45 s on 16 vCPUs (AMD EPYC).", "r²SCAN+rVV10 relaxation of a slab in our DFT code, 7 runs (24 to 60 atoms): 26 to 573 s each on 16 vCPUs (AMD EPYC).", "r²SCAN+rVV10 relaxation of a slab in our DFT code, 2 runs (36 atoms): 3,542 to 4,805 s each on 16 vCPUs (AMD EPYC, Intel Xeon)."]}